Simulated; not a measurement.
{"formula": "NaTl2IrO6", "space_group": "R3", "property": "relaxed structure and formation energy", "method": {"name": "r²SCAN", "program": "our DFT code", "known_error": "On oxides and halides in our tests, it missed measured formation enthalpies by 0.07 eV per atom and volumes by 1% on average. Its competing phases and elements may have used any of our builds. Put on one zero, their energies agreed within 0.13 meV per atom in nine of ten, but about one magnetic run in fifty ended in another state."}, "notes": ["A learned potential took the relaxation's first steps, and DFT finished it. No distortion of lower symmetry was looked for, except any that an order of spins or orbitals brings, so the crystal may be unstable against one.", "The values with spin–orbit coupling rest on a further run, with no atom moved and the spins started along c. All the others leave it out. In our tests on six compounds, our DFT code and VASP differed by 0.01 eV per atom on average in the coupling's effect on the formation energy.", "The hull is built from a list of measured and predicted phases of these elements, in the same method. Most of those were relaxed by a learned potential and then loosely by DFT, which in a few left the potential's cell as it was.", "In our tests the cohesive energies of 22 transition metals missed by 0.4 eV per atom on average, and a compound carries its elements' errors in proportion.", "Without spin–orbit coupling, which lowers free atoms of Tl, Pb, Bi and Po, the cohesive energy is too high.", "The states at the Fermi level are averaged over about 0.1 eV.", "A label such as Tl1 counts that element's sites, in the structure's order.", "The formation energy is relative to bcc Na, hcp Tl, fcc Ir and O₂ molecules.", "Our list of phases has no other structure of this formula, so none was compared.", "Without a U, r²SCAN can turn an insulating oxide or halide with moments into a metal.", "The magnetic orders were compared without spin–orbit coupling, which is strong on Ir, and can change which is lowest.", "r²SCAN can give a metal moments that are too large, or that the real one lacks, and can choose the wrong order."], "caution": "Some of these results are doubtful; see the notes after them.", "structure": {"cell": {"a": 5.629, "c": 14.297}, "sites": [["Na", "3a", 0, 0, 0], ["Tl", "3a", 0, 0, 0.2234], ["Tl", "3a", 0, 0, 0.7329], ["Ir", "3a", 0, 0, 0.5104], ["O", "9b", 0.0155, 0.7362, 0.5943], ["O", "9b", 0.0638, 0.3563, 0.1054]], "relaxed_in": "r²SCAN", "before_relaxation": {"source": "a calculated one from the Alexandria database", "space_group": "R3", "cell": {"a": 5.717, "c": 14.702}, "sites": [["Na", "3a", 0, 0, 0], ["Tl", "3a", 0, 0, 0.2205], ["Tl", "3a", 0, 0, 0.7334], ["Ir", "3a", 0, 0, 0.5134], ["O", "9b", 0.013, 0.7362, 0.5957], ["O", "9b", 0.0672, 0.359, 0.1088]]}}, "values": {"formation_energy_eV_per_atom": -0.964, "energy_above_hull_meV_per_atom": 30, "cohesive_energy_eV_per_atom": 3.91, "band_gap_eV": 0.0, "states_at_fermi_level_per_eV_per_atom": 0.09, "unenhanced_sommerfeld_coefficient_mJ_per_K2_per_mol_of_atoms": 0.2, "density_g_per_cm3": 9.14, "volume_Å3_per_atom": 13.07, "magnetic_order": "ferromagnetic", "kind_of_order_is_decided_in_this_method": true, "net_moment_μB_per_formula_unit": 2.01, "formation_energy_with_spin_orbit_eV_per_atom": -0.954, "band_gap_with_spin_orbit_eV": 0.0, "states_at_fermi_level_with_spin_orbit_per_eV_per_atom": 0.13, "dimensions_of_bonding": 3, "is_polar": true, "nearest_neighbours_Å": {"Ir–O": 1.94, "Tl–O": 2.2, "Na–O": 2.26}, "neighbours": {"Na": "6 O (3 at 2.26 and 3 at 2.39 Å) [NaO₆ octahedron, angles 84 to 101°]", "Tl1": "6 O (3 at 2.20 and 3 at 2.51 Å)", "Tl2": "6 O (3 at 2.24 and 3 at 2.50 Å)", "Ir": "6 O at 1.94 Å [IrO₆ octahedron, angles 86 to 95°]", "O1": "1 Ir at 1.94 Å, 2 Tl at 2.20 and 2.50 Å and 1 Na at 2.26 Å", "O2": "1 Ir at 1.94 Å, 2 Tl at 2.24 and 2.51 Å and 1 Na at 2.39 Å"}, "shortest_distances_of_other_pairs_Å": {"Tl–Ir": 3.18, "Na–Tl": 3.19, "Na–Ir": 3.94, "Tl–Tl": 3.95}, "lowest_mixture_of_other_formulas": [{"formula": "Tl2Ir2O7", "space_group": "Fd-3m", "share_of_atoms": 0.55, "formation_energy_eV_per_atom": -0.925, "structure_is_from": "Alexandria"}, {"formula": "NaTlO2", "space_group": "R-3m", "share_of_atoms": 0.4, "formation_energy_eV_per_atom": -1.212, "structure_is_from": "the Materials Project"}, {"formula": "O2", "space_group": "C2/m", "share_of_atoms": 0.05, "formation_energy_eV_per_atom": -0.028, "structure_is_from": "the Materials Project"}], "energy_above_that_mixture_meV_per_atom": 30}, "notes_on_the_results": {"notes": ["Through its 6 O, Na shares a face with 1 Tl, edges with 3 Tl, and corners with 3 Tl and 6 Ir. Through its 6 O, Tl1 shares a face with 1 Na, edges with 3 Ir, and corners with 3 Na and 6 Tl (Tl–O–Tl 112 to 122°). Through its 6 O, Tl2 shares a face with 1 Ir, edges with 3 Na, and corners with 6 Tl (Tl–O–Tl 112 to 122°) and 3 Ir. Through its 6 O, Ir shares a face with 1 Tl, edges with 3 Tl, and corners with 6 Na and 3 Tl.", "The Ir ions lie on a symmetry axis and, by a rough count from the net moment, may have their d level partly filled, and no run started from a Jahn–Teller distortion that alternates from ion to ion. So r²SCAN could have missed a gap that needs such a distortion, or an order of the orbitals or charges.", "It has no gap, as the valence and conduction bands overlap, by at least 0.25 eV.", "With spin–orbit coupling it has no gap, as the valence and conduction bands, of both spins together, overlap by at least 0.15 eV. Without it there is none, as they overlap by at least 0.25 eV. The two overlaps come from different k-points, so a change in them needn't all be the coupling's."]}, "run_times": {"relaxation_and_ground_state": ["The learned potential PET-MAD, first guess at the structure, which DFT may not use (10 atoms): 11 s on 4 vCPUs (AMD EPYC).", "Our DFT code, r²SCAN single point, 6 runs (10 atoms): from 9 s (5×5×5 k-mesh, light settings) to 29 s (256 k-points, spin-polarised, light settings) on 4 vCPUs (Intel Xeon), summing to 1.7 min.", "Our DFT code, r²SCAN single point, 8 runs (spin-polarised): from 7 s (20 atoms, 100 k-points, light settings) to 7.2 min (40 atoms, 256 k-points) on 16 vCPUs, summing to 9.3 min.", "Our DFT code, r²SCAN relaxation, 3 runs (spin-polarised): from 9 s (10 atoms, 7×7×7 k-mesh, 7 steps) to 3.8 min (40 atoms, 84 k-points, 6 steps) on 16 vCPUs, summing to 4.4 min.", "Our DFT code, r²SCAN single point with band energies, 4 runs (10 atoms, 1,024 k-points, spin-polarised): from 13 s (bands at 33 k-points) to 92 s (bands at 294 k-points) on 16 vCPUs, summing to 3.6 min.", "Our DFT code, r²SCAN single point with density of states (10 atoms, 5×5×5 k-mesh, 10×10×10 k-mesh for the density of states, spin-polarised): 14 s on 16 vCPUs (Intel Xeon).", "Our DFT code, r²SCAN+SOC single point with density of states (10 atoms, 5×5×5 k-mesh, 10×10×10 k-mesh for the density of states): 73 s on 16 vCPUs (AMD EPYC).", "Our DFT code, r²SCAN+SOC single point with band energies (10 atoms, 5×5×5 k-mesh, bands at 17 k-points): 26 s on 16 vCPUs (Intel Xeon).", "Together these used 5.3 vCPU-hours."]}}